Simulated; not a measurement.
{"formula": "Li2MnBr6", "space_group": "P-31m", "property": "one free layer's structure and bands, and the energy to peel it off the crystal", "method": {"name": "r²SCAN+U+rVV10 (U = 1.7 eV on Mn), with HSE06 for the gap that is marked so", "program": "dft", "known_error": "Layers with moments or a Hubbard U are all but untested against measurement, and in our tests of r²SCAN+rVV10 on others its exfoliation energies lay within the wide scatter of measurements for three crystals and 35% under the one measurement for a fourth, the gaps of 11 monolayers were on average a fifth narrower than tunnelling spectra give on a substrate (which itself narrows them), and the ionisation energies of three dichalcogenides were within 0.15 eV of the usual values on a substrate, so that with the narrow gaps their affinities came out 0.4 to 0.6 eV too large, while wide-gap BN's ionisation energy was 1.5 eV too small. Those tests were all without HSE06."}, "notes": ["The layer's gap and levels depend on the Hubbard U, and on the program: in our tests on three such layers, two programs' gaps differed by 0.03 to 0.5 eV.", "The layer's values leave out spin–orbit coupling.", "The free layer keeps the order of spins that it has within the crystal, and no other was tried.", "The shortest contact between the crystal's layers is Br–Br.", "The layer was relaxed with about 14 Å of vacuum between its images, keeping its symmetry, and wasn't tested for distortions or unstable vibrations. Its cell is converged to about 0.3% by its stress, with any steps made between relaxations in fixed cells.", "The space group and the ground state are the bulk crystal's, as are the sizes of the errors in the later notes, though their warnings about the method hold for the layer too.", "The remaining notes are on the crystal's structure and ground state.", "Another structure of this formula, one from our own calculations in space group R-3, lies 7 meV per atom below the crystal.", "In our tests on five chlorides and bromides, the gap in r²SCAN with a U was up to 1.5 eV too narrow.", "r²SCAN+U+rVV10 can choose the wrong magnetic order, or give one to a crystal that really has none."], "caution": "Some of these results are doubtful; see the notes after them.", "values": {"exfoliation_energy_meV_per_Å2": 11.6, "exfoliation_energy_meV_per_atom": 47, "exfoliation_energy_from_a_better_stacking_meV_per_Å2": 13.3, "layer_band_gap_eV": 0.82, "layer_gap_is_direct": false, "layer_least_direct_gap_within_one_spin_eV": 0.94, "layer_valence_top_at": "Γ", "layer_conduction_bottom_at": "a point 0.6 of the way from Γ to K", "layer_band_gap_hse06_eV": 1.44, "layer_ionisation_energy_eV": 7.34, "layer_electron_affinity_eV": 6.52, "layer_magnetic_order": "ferromagnetic", "layer_net_moment_μB_per_formula_unit": 3.0, "layer_thickness_between_outermost_nuclei_Å": 2.9, "layer_strain_when_freed_percent": 0.2, "layer_spacing_in_the_crystal_Å": 6.21, "shortest_contact_between_layers_Å": 3.87}, "structure": {"free_layer": {"layer_group_in_its_standard_setting": "p-31m", "cell": {"a": 6.492, "b": 6.492, "gamma": 120.0}, "columns": ["element", "x", "y", "height_Å", "moment_within_its_sphere_μB"], "atoms": [["Li", 0.3333, 0.6667, 0.0, 0.01], ["Li", 0.6667, 0.3333, 0.0, 0.01], ["Mn", 0.0, 0.0, 0.0, 3.54], ["Br", 0.0, 0.3096, -1.452, -0.09], ["Br", 0.3096, 0.0, -1.452, -0.09], ["Br", 0.6904, 0.6904, -1.452, -0.09], ["Br", 0.0, 0.6904, 1.452, -0.09], ["Br", 0.3096, 0.3096, 1.452, -0.09], ["Br", 0.6904, 0.0, 1.452, -0.09]], "relaxed_in": "r²SCAN+U+rVV10 (U = 1.7 eV on Mn)"}, "bulk_crystal": {"cell": {"a": 6.477, "c": 6.21}, "sites": [["Li", "2c", "1/3", "2/3", 0], ["Mn", "1a", 0, 0, 0], ["Br", "6k", 0.3111, 0, 0.2337]], "relaxed_in": "r²SCAN+U+rVV10 (U = 1.7 eV on Mn)", "starting_structure": "a guess, made by putting other elements into another crystal's structure, and relaxing or resizing it with learned potentials"}}, "ground_state": {"method": "r²SCAN+U+rVV10", "program": "dft", "energy_above_hull_meV_per_atom": 66, "magnetic_order": "ferromagnetic"}, "notes_on_the_results": {"notes": ["By an estimate from runs of rigid layers, the crystal would gain 1.7 meV/Å² by sliding its layers to another stacking.", "Where the edges lie is less sure than the gap, since other valleys may come close.", "In HSE06, by the DFT code, at the same positions and without spin–orbit coupling, the layer's gap is 1.44 eV. The crystal's gap in HSE06 is 1.21 eV."]}, "run_times": {"this_property": ["r²SCAN+U+rVV10 single point, 4 runs (9 atoms, spin-polarised): from 14 s (150 k-points) to 19 s (25 k-points, cell with vacuum) on 4 vCPUs (Intel Xeon), summing to 64 s.", "r²SCAN+U+rVV10 single point, 5 runs (9 atoms, 150 k-points, spin-polarised): 5 to 13 s each on 16 vCPUs, summing to 45 s.", "r²SCAN+U+rVV10 relaxation in a fixed cell, 3 runs (9 atoms, 25 k-points, spin-polarised, cell with vacuum, 3 steps): 6 to 22 s each on 16 vCPUs (Intel Xeon), summing to 38 s.", "r²SCAN+U+rVV10 single point with band energies, 2 runs (9 atoms, 25 k-points, spin-polarised, cell with vacuum): 10 s (bands at 48 k-points) and 15 s (bands at 39 k-points) on 16 vCPUs.", "HSE06 single point with band energies, 2 runs (9 atoms, bands at 5 k-points, spin-polarised): 27 s (4×4×4 k-mesh) and 45 s (12 k-points, cell with vacuum) on 16 vCPUs.", "Together these used 52 vCPU-minutes."]}}